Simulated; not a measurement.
{"formula": "RbKBeBr4", "space_group": "P2_1/m", "property": "orbital make-up of the electronic states", "method": {"name": "r²SCAN+rVV10, with Löwdin's projections of the states", "program": "our DFT code", "known_error": "In our tests on 61 crystals, our DFT code and VASP agreed within 0.05 eV on a centre and 1 point on a share nine times in ten, but another choice of orbitals often changes a share by 10 to 60% of itself, and typically moves a centre by 0.1 eV, or by 0.3 for an early metal's d and 0.7 for a metal's p."}, "notes": ["Our DFT code projects the states on free atoms' orbitals, made orthogonal by Löwdin's method, and our own script averages over energy, so counts and shares are approximate.", "A shell's centre is the mean energy of the middle 80% of its filled states, over all its element's atoms, and its marks are the means around their 10% and 90% points. Its count includes its share of the bonds, so a formally empty shell has one too.", "Energies are from the valence-band top, and states are counted down to −17 eV. A shell may have gaps between its marks, so its centre is a mean and needn't be a level. Weight in a distant band can pull a mark far out, and the centre too.", "The shares of the highest filled and the lowest empty state are means over any states that are degenerate with them. Those within 0.3 eV can differ, since a flatter band nearby can outweigh that state.", "These states are calculated without spin–orbit coupling, which would split Br 4p and Rb 4p.", "The remaining notes are on the crystal's structure and ground state.", "The gap of a halide in r²SCAN+rVV10 is typically 25 to 35% too narrow, by our tests."], "caution": "Some of these results are doubtful; see the notes after them.", "values": {"filled_shells": {"Rb 4p": {"electrons_per_atom": 6.0, "centre_eV": -9.18, "lower_mark_eV": -9.2, "upper_mark_eV": -9.1}, "K 3p": {"electrons_per_atom": 6.0, "centre_eV": -11.82, "lower_mark_eV": -11.9, "upper_mark_eV": -11.8}, "Br 4p": {"electrons_per_atom": 5.5, "centre_eV": -1.18, "lower_mark_eV": -2.8, "upper_mark_eV": -0.3}}, "shares_within_0.3_eV_of_the_valence_band_top_percent": {"Br 4p": 99, "the rest": 1}, "shares_within_0.3_eV_of_the_conduction_band_bottom_percent": {"Br 4p": 3, "the rest": 97}, "shares_of_the_highest_filled_state_percent": {"Br 4p": 99, "the rest": 1}, "shares_of_the_lowest_empty_state_percent": {"Br 4p": 1, "the rest": 99}}, "structure": {"cell": {"a": 6.66, "b": 7.175, "c": 9.542, "beta": 110.44}, "sites": [["Rb", "2e", 0.1662, 0.25, 0.4024], ["K", "2e", 0.3051, 0.25, 0.9695], ["Be", "2e", 0.6777, 0.25, 0.7815], ["Br", "2e", 0.8459, 0.25, 0.0278], ["Br", "2e", 0.9023, 0.25, 0.6608], ["Br", "4f", 0.474, 0.0033, 0.7235]], "relaxed_in": "r²SCAN+rVV10", "starting_structure": "a calculated one from the Alexandria database"}, "ground_state": {"method": "r²SCAN+rVV10", "program": "our DFT code", "energy_above_hull_meV_per_atom": 0, "magnetic_order": "none"}, "notes_on_the_results": {"notes": ["The highest energy at which Rb 4p holds most of the states is −9.12 eV, and the next band begins 5.25 eV above that. The highest energy at which K 3p holds most of the states is −11.72 eV, and the next band begins 2.45 eV above that.", "The rest of the states lies in shells that aren't named, such as most elements' outer s, or in no orbital, as between the atoms. At the conduction-band bottom it is so large that the named shells are a poor description. Most metals' empty p shells aren't projected on, so their neighbours' counts and shares take in part of that weight."]}, "run_times": {"this_property": ["Our DFT code, r²SCAN+rVV10 single point with density of states (14 atoms, 48 k-points, 504-point k-mesh for the density of states): 21 s on 16 vCPUs (AMD EPYC)."]}}